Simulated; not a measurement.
{"title": "On amorphous AlOF, one Al atom takes 2 Cl in exchange for the surface's halide", "sort": "ligand exchange", "process": "A model of a step in thermal atomic layer etching. Materials and reagents are varied systematically, so this pair needn't be a known or workable etch.", "surface": "amorphous AlOF. The reacting atom is one of the top Al atoms, chosen for its bonds to F. As prepared it has 4 F and 2 O as neighbours, of which 1 F is terminal. But the starting surface here is a rebuilt form that a search found, 0.21 eV below the prepared one in r²SCAN+rVV10, in which the Al atom has 4 F and 2 O as neighbours. An O and an F have also traded sites about 5 Å from that atom, which gives 0.05 eV of that gain.", "notation": "Each energy is that of its equation's right side less the left, so it's negative where energy is released. What isn't in square brackets is a gas.", "series": [{"series": "On fluorides and fluorinated surfaces, a metal atom takes 2 Cl in exchange for the surface's halide", "what_changes": "the surface", "here": "amorphous AlOF"}, {"series": "On amorphous AlOF, one Al atom takes 2 of an anionic ligand in exchange for the surface's halide", "what_changes": "the ligand", "here": "Cl"}, {"series": "On amorphous AlOF, one Al atom takes one Cl after another", "what_changes": "their number", "here": 2}], "method": {"slab": "The slab is the lowest of 16 melts that were quenched within about 25 ps by the learned potential PET-MAD with D3(BJ). Both its sides were relaxed in r²SCAN+rVV10 before its lowest atoms were held. For this record DFT relaxed all but the 50 held atoms of the slab's 108 (Al₃₆O₃₆F₃₆), in a periodic cell of 11.80 by 11.80 Å at 90° (1.39 nm²) that is 30 Å high.", "dft": "Plane-wave PAW DFT in our DFT code, with a cutoff of 570 eV (around which the plane waves fade out), the Γ point alone, Gaussian smearing of 0.02 eV and a dipole correction. Each gas is one molecule in a box, at the same cutoff. Structures were converged on r²SCAN+rVV10's own forces, to 0.03 eV/Å unless a doubt says otherwise, by our optimiser, in which a learned potential only chooses the next point. Each energy is then a single point with a search for lower electronic states, magnetic ones included. The values in HSE06-D3(BJ), rev-vdW-DF2, RPBE and ωB97M-V are such single points on r²SCAN+rVV10's structures, and not those methods' own minima or saddles. RPBE has no dispersion term, so can put a state that dispersion binds, as it does a large adsorbed molecule, far too high.", "search": "Each changed surface was searched with the potential PET-MAD-S 1.6, learned from r²SCAN without spin, with D3(BJ) added, in 432 to 672 relaxations from random starts, short hot dynamics, ligands placed anew and hops of anions. Only forms in which every ligand is whole and bonded to the reacting atom, and no other metal atom has moved by over 1.6 Å, were counted. Those counts include a deeper search, from new starts and with more moves of anions, for the starting surface, the surface with 1 Cl on its Al atom and 1 F fewer, the surface with 2 Cl on its Al atom and 2 F fewer and the surface without its Al atom and 3 F. The prepared surface stays the start unless DFT puts another form over 0.1 eV lower. A further search began from a form of the state before that DFT had relaxed. The vacancy was also searched without the limit on moves. More starts were then made from these states' forms and their relatives' (with other ligands, or more or fewer, on this slab or a like one), and most were first relaxed and ranked with a second learned potential. Such a start led DFT to the given form of [the starting surface], [the surface with 2 Cl on its Al atom and 2 F fewer], [the surface without its Al atom and 3 F] and [the surface without its Al atom and 3 F, with its other metal atoms free to change sites]. This record's counts and times leave out that ranking, and the starts that weren't kept. Molecules' shapes and spins were searched with the learned potential OrbMol-v2. DFT relaxed the lowest one or few of each, and its own lowest is given. A lower form may exist."}, "known_errors": ["This sort missed our check against the temperatures at which chlorosilanes and TiCl₄ begin to etch fluoride powders, which tests only an order. Over 17 cases, the energy of an atom's whole removal from one flat face in r²SCAN+rVV10 put 28 of 38 like pairs (74%) in the measured order, where the mark was 75% and chance gives 50%. Those cases rest on seven slabs, and no other ligand or sort of surface was tested.", "A search with twice the effort and another seed led DFT to a form of one of the changed surfaces over 0.1 eV lower in 11 of 46 repeated cases (by up to 1.33 eV). Those repeats were made without any deeper search. On halides, slabs with 1.5 to 2.1 times the atoms changed 12 cases' energies by 0.076 eV on average (2.1% of their mean size), and by at most 0.22. VASP, on the same structures and where it found the same total moments, changed 26 cases' energies by 0.035 eV on average (1.3% of their mean size), and by at most 0.18. A finer k-mesh changed 24 cases' energies by 0.007 eV on average (0.2% of their mean size), and by at most 0.08.", "With two or more ligands on the atom, one search alone can miss a far lower form. ", "Molecules and crystals passed our check of the changes between like cases, against measured or tabulated enthalpies, which include the vibrations that these energies lack. r²SCAN+rVV10's mean errors, with their shares of the enthalpies' mean size, were 0.17 eV (5%) for 19 sublimations of halides, 0.10 eV (9%) for 13 gaseous dimers and adducts, 0.31 eV (33%) for 9 gas reactions that each exchange two to four F for Cl (half of it from InF₃ alone) and 0.33 eV (35%) for 4 reactions that form gaseous acetylacetonates. In the first two groups its values mostly lie above the enthalpies. On r²SCAN+rVV10's structures the four shares were 4, 8, 50 and 52% in HSE06-D3(BJ); 11, 10, 39 and 46% in rev-vdW-DF2; 43, 42, 41 and 53% in RPBE; 4, 5, 35 and 24% in ωB97M-V.", "Energies are electronic ones, extrapolated to no smearing, with no zero-point, thermal or entropy terms and no spin–orbit coupling. They hold for this slab and coverage, and the slab's size wasn't varied for this case.", "These are differences between minima. No barrier was calculated, nor any decomposition of the ligands, and each gas is the one written molecule, though some would condense or form larger ones."], "doubts": ["An amorphous surface has many unlike sites, and this is one site of one small model."], "values": [{"quantity": "energy to take up the last ligand from its acid", "definition": "[the surface with 1 Cl on its Al atom and 1 F fewer] + HCl → [the surface with 2 Cl on its Al atom and 2 F fewer] + HF", "eV": {"r²SCAN+rVV10": 0.37, "HSE06-D3(BJ)": 0.21, "rev-vdW-DF2": 0.34, "RPBE": 0.56, "ωB97M-V": 0.26}, "agreement": "The 4 methods with dispersion agree on the sign, and span 0.16 eV, or 43% of r²SCAN+rVV10's value. RPBE, without dispersion, has the same sign as r²SCAN+rVV10."}, {"quantity": "energy for the atom to leave with its ligands", "definition": "[the surface with 2 Cl on its Al atom and 2 F fewer] → [the surface without its Al atom and 3 F] + AlFCl₂", "eV": {"r²SCAN+rVV10": 5.34, "HSE06-D3(BJ)": 5.17, "rev-vdW-DF2": 4.4, "RPBE": 2.24, "ωB97M-V": 5.3}, "agreement": "The 4 methods with dispersion agree on the sign, and span 0.94 eV, or 18% of r²SCAN+rVV10's value. RPBE, without dispersion, has the same sign as r²SCAN+rVV10."}, {"quantity": "energy for the atom to leave as its plain halide", "definition": "[the starting surface] → [the surface without its Al atom and 3 F] + AlF₃", "eV": {"r²SCAN+rVV10": 5.57, "HSE06-D3(BJ)": 5.24, "rev-vdW-DF2": 4.59, "RPBE": 2.79, "ωB97M-V": 5.41}, "agreement": "The 4 methods with dispersion agree on the sign, and span 0.98 eV, or 18% of r²SCAN+rVV10's value. RPBE, without dispersion, has the same sign as r²SCAN+rVV10."}, {"quantity": "energy of the whole removal from this site", "definition": "[the starting surface] + 2 HCl → [the surface without its Al atom and 3 F] + AlFCl₂ + 2 HF", "eV": {"r²SCAN+rVV10": 6.0, "HSE06-D3(BJ)": 5.55, "rev-vdW-DF2": 5.07, "RPBE": 3.2, "ωB97M-V": 5.84}, "agreement": "The 4 methods with dispersion agree on the sign, and span 0.93 eV, or 15% of r²SCAN+rVV10's value. RPBE, without dispersion, has the same sign as r²SCAN+rVV10."}, {"quantity": "energy of the vacancy's healing", "definition": "[the surface without its Al atom and 3 F] → [the surface without its Al atom and 3 F, with its other metal atoms free to change sites]", "eV": {"HSE06-D3(BJ)": -0.72, "rev-vdW-DF2": -0.57, "RPBE": -0.14, "ωB97M-V": -0.73}}, {"quantity": "dimerisation energy of the product", "definition": "2 AlFCl₂ → (AlFCl₂)₂", "eV": {"r²SCAN+rVV10": -2.11, "HSE06-D3(BJ)": -1.98, "rev-vdW-DF2": -1.8, "RPBE": -1.43, "ωB97M-V": -2.01}, "agreement": "The 4 methods with dispersion agree on the sign, and span 0.31 eV, or 15% of r²SCAN+rVV10's value. RPBE, without dispersion, has the same sign as r²SCAN+rVV10."}, {"quantity": "energy to take up the last ligand from another reagent", "definition": "[the surface with 1 Cl on its Al atom and 1 F fewer] + SiCl₄ → [the surface with 2 Cl on its Al atom and 2 F fewer] + SiFCl₃", "eV": {"r²SCAN+rVV10": -0.17, "HSE06-D3(BJ)": -0.23, "rev-vdW-DF2": -0.14, "RPBE": 0.1, "ωB97M-V": -0.26}, "agreement": "The 4 methods with dispersion agree on the sign, and span 0.12 eV, or 71% of r²SCAN+rVV10's value. RPBE, without dispersion, has the opposite sign to r²SCAN+rVV10."}, {"quantity": "energy of the whole removal from this site by that reagent", "definition": "[the starting surface] + 2 SiCl₄ → [the surface without its Al atom and 3 F] + AlFCl₂ + 2 SiFCl₃", "eV": {"r²SCAN+rVV10": 4.92, "HSE06-D3(BJ)": 4.68, "rev-vdW-DF2": 4.11, "RPBE": 2.27, "ωB97M-V": 4.8}, "agreement": "The 4 methods with dispersion agree on the sign, and span 0.81 eV, or 16% of r²SCAN+rVV10's value. RPBE, without dispersion, has the same sign as r²SCAN+rVV10."}], "notes": ["With 1 Cl, 1 of the surface's own O has changed site. That state's energy includes this, on which the methods can differ much.", "With 2 Cl, a ligand is mainly bonded to a neighbouring Al atom.", "Around the vacancy, 1 of the surface's own O has changed site. That state's energy includes this, on which the methods can differ much.", "The energies of leaving and removal are to the vacancy at the atom's own site. Adding the energy of healing gives them once its neighbours have moved."], "states": {"about": "All of these are r²SCAN+rVV10's, unless a key names another method. An atom's number is its place in the cell, and a bonded neighbour is any atom within about 1.3 times the sum of the covalent radii. A slab's gap and edges are those of the whole thin slab at its k-points, surface states and underside included, so they aren't the material's own. Where a molecule has no bound empty level, its LUMO is a state of its box. The dipole is the whole cell's, and is positive where its positive end is on top. Numbers differ from state to state. Positions are those of the reacting atom, its ligands and their bonded neighbours, or of the atoms around a vacancy, with the vacuum along +z.", "each": [{"state": "the starting surface", "formula": "Al₃₆O₃₆F₃₆", "other_starts_relaxed_by_dft_lie_higher_by_eV": [0.05, 0.17, 0.21], "bonded_neighbours_Å": {"Al1": "F51 1.67, F59 1.93, F38 1.97, F57 2.10, O92 1.83, O83 1.92"}, "bonds_that_tie_it_to_the_surface_Å": {"Al1": [1.83, 1.92, 1.93, 1.97, 2.1]}, "bader_charges_e": {"Al1": 2.63}, "gap_eV": {"r²SCAN+rVV10": 4.72, "HSE06-D3(BJ)": 5.81}, "band_edges_from_the_vacuum_eV": {"r²SCAN+rVV10": {"highest_filled": -8.17, "lowest_empty": -3.46}, "HSE06-D3(BJ)": {"highest_filled": -9.03, "lowest_empty": -3.23}}, "dipole_e_Å": -0.18, "positions_Å": "Al1 8.30 4.44 13.32; F38 10.25 4.76 13.24; F51 8.59 3.05 14.20; F57 8.59 6.01 14.68; F59 6.50 4.71 13.95; O83 7.48 3.70 11.75; O92 8.21 5.95 12.31"}, {"state": "the surface with 1 Cl on its Al atom and 1 F fewer", "formula": "Al₃₆O₃₆ClF₃₅", "other_starts_relaxed_by_dft_lie_higher_by_eV": [0.15, 0.18, 0.24, 0.26, 0.39, 0.55, 0.75], "bonded_neighbours_Å": {"Al1": "O91 1.83, O82 1.93, F58 1.92, F51 1.97, F56 1.98, Cl108 2.18"}, "bonds_that_tie_it_to_the_surface_Å": {"Al1": [1.83, 1.92, 1.93, 1.97, 1.98]}, "ligands'_bonds_to_metal_atoms_Å": ["Cl: Cl108–Al1 2.18"], "rise_from_its_starting_place_Å": 0.01, "bader_charges_e": {"Al1": 2.6, "Cl108": -0.81}, "gap_eV": {"r²SCAN+rVV10": 4.67, "HSE06-D3(BJ)": 5.77}, "dipole_e_Å": -0.22}, {"state": "the surface with 2 Cl on its Al atom and 2 F fewer", "formula": "Al₃₆O₃₆Cl₂F₃₄", "other_starts_relaxed_by_dft_lie_higher_by_eV": [0.09, 0.09, 0.19, 0.48, 0.49, 0.75, 0.87, 0.99], "bonded_neighbours_Å": {"Al1": "O90 1.82, O81 1.86, F38 1.93, F57 1.94, Cl107 2.15, Cl108 2.79"}, "bonds_that_tie_it_to_the_surface_Å": {"Al1": [1.82, 1.86, 1.93, 1.94]}, "ligands'_bonds_to_metal_atoms_Å": ["Cl: Cl107–Al1 2.15", "Cl: Cl108–Al1 2.79, Cl108–Al3 2.15"], "rise_from_its_starting_place_Å": -0.07, "bader_charges_e": {"Al1": 2.58, "Cl107": -0.81, "Cl108": -0.81, "sum over the ligands": -1.63}, "gap_eV": {"r²SCAN+rVV10": 4.74, "HSE06-D3(BJ)": 5.83}, "band_edges_from_the_vacuum_eV": {"r²SCAN+rVV10": {"highest_filled": -8.21, "lowest_empty": -3.48}, "HSE06-D3(BJ)": {"highest_filled": -9.07, "lowest_empty": -3.24}}, "dipole_e_Å": -0.22, "positions_Å": "Al1 8.31 4.36 13.25; Al3 8.07 7.32 13.62; F38 10.21 4.64 13.11; F57 6.54 4.75 13.96; O81 7.48 3.69 11.73; O90 8.21 5.95 12.37; Cl107 8.68 2.70 14.57; Cl108 8.98 6.22 15.22"}, {"state": "HCl", "formula": "HCl", "bonded_neighbours_Å": {"H1": "Cl2 1.28"}, "bader_charges_e": {"H1": 0.29, "Cl2": -0.29}}, {"state": "HF", "formula": "HF", "bonded_neighbours_Å": {"H1": "F2 0.92"}, "bader_charges_e": {"H1": 0.72, "F2": -0.72}}, {"state": "the surface without its Al atom and 3 F", "formula": "Al₃₅O₃₆F₃₃", "other_starts_relaxed_by_dft_lie_higher_by_eV": [0.07, 0.2, 0.29, 0.48], "bonded_neighbours_Å": {"F53": "Al2 1.87, Al7 2.02, Al22 2.11", "F55": "Al20 1.65", "O79": "Al6 1.68, Al22 1.73", "F37": "Al30 1.81, Al2 2.04", "Al22": "O79 1.73, O78 1.76, O81 1.82, O70 1.88, F53 2.11", "Al2": "O77 1.79, O100 1.83, O98 1.85, F53 1.87, F37 2.04", "Al30": "O94 1.76, O83 1.76, F37 1.81, F41 1.97, F54 2.11", "Al7": "O77 1.74, O97 1.76, O70 1.77, O83 1.82, F53 2.02"}, "gap_eV": {"r²SCAN+rVV10": 4.29, "HSE06-D3(BJ)": 5.41}, "dipole_e_Å": -0.19, "positions_Å": "Al2 20.20 7.27 13.61; Al7 21.09 7.03 10.95; Al22 18.78 5.18 10.91; Al30 23.31 5.81 12.74; F37 21.96 6.26 13.87; F53 20.14 5.91 12.34; F55 18.23 4.63 14.16; O79 19.24 3.65 11.57"}, {"state": "AlFCl₂", "formula": "AlCl₂F", "bonded_neighbours_Å": {"Al1": "F2 1.63, Cl4 2.06, Cl3 2.06"}, "bader_charges_e": {"Al1": 2.5, "F2": -0.87, "Cl3": -0.81, "Cl4": -0.81}, "homo_lumo_gap_eV": {"r²SCAN+rVV10": 6.73, "HSE06-D3(BJ)": 7.37}, "positions_Å": "Al1 8.07 8.00 8.28; F2 7.46 8.01 6.76; Cl3 8.34 6.20 9.24; Cl4 8.53 9.80 9.18"}, {"state": "AlF₃", "formula": "AlF₃", "bonded_neighbours_Å": {"Al1": "F4 1.63, F3 1.63, F2 1.63"}, "bader_charges_e": {"Al1": 2.6, "F4": -0.87}}, {"state": "the surface without its Al atom and 3 F, with its other metal atoms free to change sites", "formula": "Al₃₅O₃₆F₃₃", "other_starts_relaxed_by_dft_lie_higher_by_eV": [0.17, 0.2, 0.35, 0.63, 0.95, 1.04], "bonded_neighbours_Å": {"Al34": "F50 1.65, O79 1.75, O88 1.78, O98 1.83", "F50": "Al34 1.65", "O88": "Al34 1.78, Al7 1.92, Al2 2.00, Al22 2.03", "O79": "Al34 1.75, Al6 1.76, Al22 1.91", "Al2": "O77 1.76, O98 1.86, O88 2.00, F54 1.80, F37 1.88", "F37": "Al30 1.85, Al2 1.88", "Al20": "F40 1.66, O81 1.78, O86 1.79, O98 1.84", "Al30": "O83 1.74, O94 1.74, F37 1.85, F41 1.93, F55 2.10"}, "gap_eV": {"r²SCAN+rVV10": 4.68, "HSE06-D3(BJ)": 5.76}, "dipole_e_Å": -0.18}, {"state": "(AlFCl₂)₂", "formula": "Al₂Cl₄F₂", "bonded_neighbours_Å": {"Al1": "F6 1.80, F2 1.80, Cl4 2.06, Cl3 2.06", "Al5": "F2 1.80, F6 1.80, Cl8 2.06, Cl7 2.06"}, "bader_charges_e": {"Al1": 2.53, "Al5": 2.53, "F6": -0.91, "Cl8": -0.81}}, {"state": "SiCl₄", "formula": "SiCl₄", "bonded_neighbours_Å": {"Si1": "Cl3 2.02, Cl2 2.02, Cl5 2.02, Cl4 2.02"}, "bader_charges_e": {"Si1": 3.03}}, {"state": "SiFCl₃", "formula": "SiCl₃F", "bonded_neighbours_Å": {"Si1": "F2 1.57, Cl3 2.01, Cl4 2.01, Cl5 2.01"}, "bader_charges_e": {"Si1": 3.14, "F2": -0.86}}]}, "run_times": ["r²SCAN+rVV10 relaxation in our DFT code, with the learned potential PET-MAD choosing the steps, 34 runs (104 to 108 atoms): 40 to 246 s each on 16 vCPUs (AMD EPYC, AMD EPYC 9755, Intel Xeon, Intel Xeon 6975P-C).", "r²SCAN+rVV10 single point in our DFT code, with a search for lower electronic states, 34 runs (104 to 108 atoms): 45 to 262 s each on 16 vCPUs (AMD EPYC, AMD EPYC 9755, Intel Xeon).", "search for low forms with the learned potential PET-MAD and D3(BJ), 12 runs (104 to 108 atoms): 659 to 4,035 s each on 16 vCPUs (AMD EPYC, Intel Xeon).", "search for low forms with the learned potential PET-MAD and D3(BJ) (108 atoms): 3,454 s on 32 vCPUs (AMD EPYC).", "rev-vdW-DF2 single point in our DFT code, with a search for lower electronic states, 5 runs (104 to 108 atoms): 74 to 103 s each on 16 vCPUs (AMD EPYC 9755, Intel Xeon).", "RPBE single point in our DFT code, with a search for lower electronic states, 5 runs (104 to 108 atoms): 29 to 44 s each on 16 vCPUs (AMD EPYC, AMD EPYC 9755).", "HSE06-D3(BJ) single point in our DFT code, with a search for lower electronic states, 4 runs (104 to 108 atoms): 12 to 19 s each on one H100.", "ωB97M-V single point in our DFT code, with a search for lower electronic states, 4 runs (104 to 108 atoms): 28 to 35 s each on one H100.", "HSE06-D3(BJ) single point in our DFT code, with a search for lower electronic states (108 atoms): 182 s on 16 vCPUs (AMD EPYC).", "ωB97M-V single point in our DFT code, with a search for lower electronic states (108 atoms): 413 s on 16 vCPUs (AMD EPYC).", "search for a molecule's low forms with the learned potential OrbMol-v2, 7 runs (2 to 7 atoms): 9 to 21 s each on 8 vCPUs (AMD EPYC).", "r²SCAN+rVV10 relaxation of a molecule in our DFT code, with the learned potential OrbMol-v2 choosing the steps, 7 runs (2 to 8 atoms): 12 to 19 s each on 16 vCPUs (AMD EPYC).", "r²SCAN+rVV10 single point of a molecule in our DFT code, with a search for lower electronic states, 7 runs (2 to 8 atoms): 29 to 37 s each on 8 vCPUs (AMD EPYC).", "rev-vdW-DF2 single point of a molecule in our DFT code, with a search for lower electronic states, 7 runs (2 to 8 atoms): 18 to 26 s each on 8 vCPUs (AMD EPYC).", "RPBE single point of a molecule in our DFT code, with a search for lower electronic states, 7 runs (2 to 8 atoms): 9 to 12 s each on 8 vCPUs (AMD EPYC).", "HSE06-D3(BJ) single point of a molecule in our DFT code, with a search for lower electronic states, 6 runs (2 to 5 atoms): 17 to 28 s each on 8 vCPUs (AMD EPYC).", "ωB97M-V single point of a molecule in our DFT code, with a search for lower electronic states, 6 runs (2 to 5 atoms): 56 to 99 s each on 8 vCPUs (AMD EPYC).", "HSE06-D3(BJ) single point of a molecule in our DFT code, with a search for lower electronic states (8 atoms): 12 s on one H200.", "ωB97M-V single point of a molecule in our DFT code, with a search for lower electronic states (8 atoms): 17 s on one H100."]}